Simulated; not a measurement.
{"formula": "CoPd9Zn2", "space_group": "P4/mmm", "property": "orbital make-up of the electronic states", "method": {"name": "r²SCAN, with Löwdin's projections of the states", "program": "our DFT code", "known_error": "In our tests on 61 crystals, our DFT code and VASP agreed within 0.05 eV on a centre and 1 point on a share nine times in ten, but another choice of orbitals often changes a share by 10 to 60% of itself, and typically moves a centre by 0.1 eV, or by 0.3 for an early metal's d and 0.7 for a metal's p."}, "notes": ["Our DFT code projects the states on free atoms' orbitals, made orthogonal by Löwdin's method, and our own script averages over energy, so counts and shares are approximate.", "A shell's centre is the mean energy of the middle 80% of its filled states, over all its element's atoms, and its marks are the means around their 10% and 90% points. Its count includes its share of the bonds, so a formally empty shell has one too.", "In our tests against measurement (in arXiv:1505.05245 and arXiv:2007.11150), r²SCAN put the d states of Zn and Cd 1.6 to 3.2 eV too high.", "Energies are from the Fermi level, and states are counted down to −12 eV, or −17 for Zn 3d. A shell may have gaps between its marks, so its centre is a mean and needn't be a level. Weight in a distant band can pull a mark far out, and the centre too.", "Densities of states are of both spins, and are converged to about 5%, except beside narrow peaks and in dips. Those at the Fermi level are averaged over about 0.1 eV, so beside a steep edge they take in its tail.", "The rest of the states lies in shells that aren't named, such as most elements' outer s, or in no orbital, as between the atoms. Most metals' empty p shells aren't projected on, so their neighbours' counts and shares take in part of that weight.", "The remaining notes are on the crystal's structure and ground state.", "r²SCAN puts the magnetic metals Cr, Fe and Co too low in energy beside many of their compounds, so one that has been made can seem unstable, most of all where that element is among its competing phases.", "r²SCAN can give a metal moments that are too large, or that the real one lacks, and can choose the wrong order."], "caution": "The crystal's structure or ground state is in some doubt; see the notes after the results.", "values": {"filled_shells": {"Co 3d": {"electrons_per_atom": 7.5, "centre_eV": -2.79, "lower_mark_eV": -4.8, "upper_mark_eV": -0.6}, "Pd 4d": {"electrons_per_atom": 9.4, "centre_eV": -2.69, "lower_mark_eV": -4.7, "upper_mark_eV": -0.8}, "Zn 3d": {"electrons_per_atom": 10.0, "centre_eV": -6.98, "lower_mark_eV": -7.1, "upper_mark_eV": -6.4}}, "states_at_the_fermi_level_per_eV_per_atom": 0.99, "mean_states_per_eV_per_atom_in_ranges_from_the_fermi_level": {"−1.5 to 0 eV": 1.42, "−0.3 to 0 eV": 1.13, "0 to 0.3 eV": 0.7, "0 to 1.5 eV": 0.46}, "shares_at_the_fermi_level_percent": {"Pd 4d": 79, "Co 3d": 8, "the rest": 13}, "states_at_the_fermi_level_per_eV_per_atom_of_its_element": {"Co 3d": 0.97, "Pd 4d": 1.04, "Zn 3d": 0.011}}, "structure": {"cell": {"a": 3.844, "c": 11.709}, "sites": [["Co", "1a", 0, 0, 0], ["Pd", "1c", 0.5, 0.5, 0], ["Pd", "2e", 0, 0.5, 0.5], ["Pd", "2h", 0.5, 0.5, 0.3313], ["Pd", "4i", 0, 0.5, 0.1641], ["Zn", "2g", 0, 0, 0.3343]], "relaxed_in": "r²SCAN", "starting_structure": "a calculated one from the Alexandria database"}, "ground_state": {"method": "r²SCAN", "program": "our DFT code", "energy_above_hull_meV_per_atom": 41, "magnetic_order": "antiferromagnetic", "kind_of_order_is_decided_in_this_method": false}, "notes_on_the_results": {"notes": ["Within 1.5 eV of the Fermi level the density of states, per eV and atom and averaged over about 0.1 eV, is highest (2.43) at −1.40 eV. Within 1.5 eV of the Fermi level it is lowest (0.23) at the upper end of that range.", "The remaining notes are on the crystal's structure and ground state.", "The magnetic order is undecided, since the lowest states are too close to rank with confidence."]}, "run_times": {"this_property": ["Our DFT code, r²SCAN single point with density of states (24 atoms, 243 k-points, 867-point k-mesh for the density of states, spin-polarised): 87 s on 16 vCPUs (AMD EPYC)."]}}